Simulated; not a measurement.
{"formula": "Ca3In3Al", "space_group": "C2/m", "property": "plasma frequency and Fermi velocity", "method": {"name": "r²SCAN", "program": "The DFT code and BoltzTraP2 26.3.1", "known_error": "In our tests on 28 metals, its plasma frequencies missed the measured ones by 13% in the median and were mostly too high, most of all in the magnets Fe and FeSn, at 1.7 and 2.6 times the measured."}, "notes": ["BoltzTraP2 interpolated the bands from 2881 irreducible k-points. The sums over the Fermi surface are at 300 K, without spin–orbit coupling. The plasma frequency is Drude's, unscreened. All electrons are taken to have one mean free path λ, which isn't calculated. Correlations that make electrons heavier are left out."], "values": {"plasma_frequency_eV": 3.09, "rms_fermi_velocity_1e5_m_per_s": 4.41, "resistivity_times_mean_free_path_1e-16_ohm_m2": 24.4, "lowest_plasma_frequency_eV": 2.12, "highest_plasma_frequency_eV": 4.22, "resistivity_times_mean_free_path_along_best_axis_1e-16_ohm_m2": 14.1, "resistivity_times_mean_free_path_along_worst_axis_1e-16_ohm_m2": 44.3}, "structure": {"cell": {"a": 11.631, "b": 4.594, "c": 15.821, "beta": 109.52}, "sites": [["Ca", "4i", 0.0287, 0, 0.3839], ["Ca", "4i", 0.1055, 0, 0.9217], ["Ca", "4i", 0.2424, 0, 0.2306], ["In", "4i", 0.3623, 0, 0.4601], ["In", "4i", 0.387, 0, 0.923], ["In", "4i", 0.4695, 0, 0.7652], ["Al", "4i", 0.265, 0, 0.6094]], "relaxed_in": "r²SCAN", "starting_structure": "a calculated one from the Alexandria database"}, "ground_state": {"method": "r²SCAN", "program": "dft", "energy_above_hull_meV_per_atom": 44, "magnetic_order": "none"}, "notes_on_the_results": {"notes": ["The plasma frequency is 4.22 eV along b, 2.53 at 2° from the normal to the ab plane and 2.12 at 2° from a, with a root mean square of 3.09. On their own k-mesh, these sums have 0.53 states per eV and atom at the Fermi level.", "The resistivity times λ is 14.1 × 10⁻¹⁶ Ω m² along b, 34.1 at 6° from c and 44.3 at 6° from the normal to the bc plane, with a harmonic mean of 24.4."]}, "run_times": {"this_property": ["r²SCAN single point with band energies, 10 runs (14 atoms, 120 k-points): from 16 s (bands at 64 k-points) to 2.0 min (bands at 1,441 k-points) on 16 vCPUs (AMD EPYC), summing to 8.3 min.", "BoltzTraP2, band interpolation and Boltzmann transport, 5 runs (14 atoms, 8 bands): from 2 s (64 irreducible k-points) to 35 s (2,881 irreducible k-points) on 4 vCPUs (Intel Xeon), summing to 47 s.", "Together these used 2.3 vCPU-hours."]}}